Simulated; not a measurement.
{"formula": "SrCN2", "space_group": "Pnma", "property": "point defect", "of": {"defect": "Ba on Sr's site"}, "method": {"name": "r²SCAN supercell at one k-point, searched from several starting structures in PBEsol, corrected for its size, and set against HSE06's band edges", "program": "VASP 6.6.1, with our DFT code for the band edges and the permittivity, and pydefect 0.10.1 for the correction"}, "notes": ["Charges from +2 to −2 were calculated, in a supercell of 64 atoms whose images lie 9.6 Å apart. There, at one mean-value k-point, away from Γ, VASP relaxed 15 defect structures with PBEsol, and then, with r²SCAN, the best at each charge that the defect held. A relaxation stops, often at its first step in the second functional, once it is predicted to gain under 4 meV more in the first or 8 meV in the second, and that gain is counted. One that runs out of steps may have up to 50 meV left. The size correction (after Kumagai and Oba) uses a static permittivity of 6.3 to 8.7 by axis.", "N₂ is taken as no richer than at 1000 K and 1 bar, and all else is at 0 K.", "The remaining notes are on the crystal's structure and ground state.", "The gap in r²SCAN is typically 20 to 30% too narrow, by our tests."], "caution": "Some of these results are doubtful; see the notes after them.", "structure": {"cell": {"a": 12.448, "b": 3.966, "c": 5.401}, "sites": [["Sr", "4c", 0.1308, 0.25, 0.1131], ["C", "4c", 0.377, 0.25, 0.1143], ["N", "4c", 0.3274, 0.25, 0.9168], ["N", "4c", 0.4234, 0.25, 0.3151]], "relaxed_in": "r²SCAN", "starting_structure": "a calculated one from the Materials Project"}, "values": {"host_band_gap_eV": 4.84, "stable_charges": [0, -2], "transition_levels": [{"charges": "0/-2", "above_valence_band_eV": 4.8, "below_conduction_band_eV": 0.04}], "formation_energy_with_fermi_level_at_valence_band_top_eV": {"0": 0.24, "-1": 5.61, "-2": 9.85}, "formation_energy_with_fermi_level_in_mid_gap_eV": 0.24, "growth_for_these_energies": {"favours_the_defect": "most", "chemical_potentials_from_elements_at_0_K_eV": {"Ba": -1.7, "Sr": -1.87}, "in_equilibrium_with": ["solid BaCN₂ from our own calculations"]}}, "ground_state": {"method": "r²SCAN", "program": "our DFT code", "energy_above_hull_meV_per_atom": 0, "magnetic_order": "none"}, "notes_on_the_results": {"notes": ["Aligned by the mean electrostatic potential, HSE06's valence-band top lies 0.51 eV below r²SCAN's, and its conduction-band bottom 0.30 eV above r²SCAN's, whose gap is 4.02 eV with the supercell's settings. Unless it is said below, a deep level stays put while those edges move, so its depth changes by that edge's shift.", "The level (0/−2) takes more than one electron at once (negative U), and there the charge −1 lies 0.56 eV higher.", "At a charge of 0, it has 6 N at 2.77 to 2.83 Å and 1 C at 3.10 Å, where Sr had 6 N at 2.61 to 2.67 Å and 1 C at 3.06 Å. At a charge of −2, it has 6 N at 2.76 to 3.19 Å and 3 C at 2.89 to 3.26 Å, where Sr had 6 N at 2.61 to 2.67 Å and 3 C at 3.06 to 3.36 Å (of which 1 C is now 3.51 Å away), and lies 0.6 Å off the site. At a charge of +1 the defect has the localised hole. 42% of its orbital is on one N, with 42% on another N nearby. The first N's bond to C, of 1.23 Å, hardly changes, its 2 bonds to Sr, of 2.63 Å, lengthen by 0.14 Å, and its bond to Ba, of 2.77 Å, lengthens by 0.13 Å.", "The following capture's numbers are only for information, and aren't settled, since the energy of one of its two charges isn't. At a charge of +1 the defect can capture an electron from the conduction-band bottom, which frees 4.38 eV. The atoms then move, by 3.9 amu^½ Å in mass-weighted distance, and give 0.75 eV to phonons, so the emission peaks at 3.63 eV. Of that relaxation, 0.27 eV is the correction for the cell's size, mostly for the ions' polarisation beyond it. The motion and its forces are only those within the cell. By the forces that set off that motion, the phonons' mean energy is 46 meV, and so the Huang–Rhys factor is 16. That makes the band 0.44 eV wide at half its height in the cold, and 0.52 eV at 300 K. The two states' parabolas cross 4.4 eV up, which is the classical barrier to capture without light. Any error in HSE06's gap passes into these energies.", "That near the conduction-band bottom, and at so high a charge, (0/−2) may not lie in the gap at all, given the error of the correction for the cell's size.", "A hole traps itself beside it by 0.46 eV, and in the perfect crystal by 0.43 eV, so the defect hardly binds it, and the energy and levels at a charge of +1 aren't counted.", "These numbers aren't settled, and are only for information. With the Fermi level at the valence-band top, the formation energy came out at −0.22 eV at a charge of +1. A localised carrier's energy is from an orbital of the distorted cell without it, and moves with its band edge from r²SCAN to HSE06. Counted from the valence-band top, the runs put the level (+1/0) at 0.46 eV.", "The level (0/−2) lies inside r²SCAN's own conduction band, and would leave the gap if it moved with that edge to HSE06's. By this method, the last electron at a charge of −2 is bound hardly more deeply, if at all, than one that traps itself in the perfect crystal, which gains 0.48 eV with its self-interaction avoided. So it may belong or pass to the host, and that charge may not be stable. An electron that might trap itself beside it wasn't sought. This Ba has its usual valence at a charge of 0, so at −2 the last electrons may be trapped on the host's atoms beside it. Only the nearest neighbours are listed, so longer bonds may be left out. HSE06 often makes so wide a gap too narrow, by a few tenths of an eV or, in the widest, by over 2 eV, so levels may lie further from one edge or both than is given, and one just inside the true gap may be missed. The edges' error also passes into the formation energies of charged states, and of those with a shallow or localised carrier."], "on_the_method": {"known_error": "This sort of defect wasn't checked systematically, but donors' levels deeper than 0.1 eV were 0.4 eV from measured ones on average, and anion vacancies' 0.6 eV; formation energies were 0.5 eV off for Schottky and Frenkel pairs, nearly all in halides, and a like calculation of neutral oxygen vacancies was 0.8 eV off."}}, "run_times": {"this_property": ["Our DFT code, r²SCAN single point (16 atoms, 40 k-points): 4 s on 4 vCPUs (Intel Xeon 6975P-C).", "Our DFT code, HSE06 single point with band energies (16 atoms, 30 k-points, bands at 4 k-points): 36 s on 16 vCPUs (AMD EPYC).", "Our DFT code, r²SCAN single point with band energies (16 atoms, 72 k-points, bands at 4 k-points): 8 s on 4 vCPUs (AMD EPYC 9R45).", "Our DFT code, r²SCAN DFPT Γ-point phonons, permittivity and Born charges with their ground state (16 atoms, 40 k-points, further k-points of its own for the field's response): 26 s on 16 vCPUs (AMD EPYC).", "pydefect, finite-size charge corrections, 20 runs: 2 to 7 s each on 4 vCPUs (AMD EPYC), summing to 69 s.", "Its runs, timed or not, include those on the perfect crystal, and any on an element, but not those behind its hull of competing phases."]}}